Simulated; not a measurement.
{"material": "amorphous SiO₂/largely crystalline HfO₂ with an oxide layer of Eu", "family": "dipole layers between amorphous silica and largely crystalline hafnia", "design": {"dopant": "Eu", "codopant": null, "share": 50}, "added_cations_1e14_per_cm2": {"Eu": 7.26}, "method": "Learned potentials made this structure. NEP89 quenched the two films, and PET-MAD relaxed them, and then, with every mass set to 25 u, melted the middle of the stack at 5000 K, held it at 3200 K for 4.5 ps, cooled it to 1400 K in 9 ps and then to 100 K, and relaxed it. r²SCAN in VASP at 420 eV (PAW, Γ point, dipole correction) then relaxed it for up to 12 steps, towards 0.12 eV/Å. Atoms tagged 0 stayed where the potentials put them, and those tagged 2 moved as one body. A threshold shift is the vacuum step of a blank, which is the same stack with a layer of HfO₂, less this stack's. The learned potential is poor for open 4f shells, so it melted Y in place of Eu, and only the DFT relaxation tells the two apart. There Eu is trivalent, with its 4f electrons held in the core, so their levels are left out of the gap. Our DFT code has no PAW file of Eu, Gd or Yb with 4f in the core, so VASP calculated these cells. The undoped ones are our DFT code's.", "check_against_measurements": "This method missed its check: for six elements, differences between mean shifts were 0.32 V off, where 0.25 was allowed and predicting no change gives 0.44. That supports a large change's direction, and not its size. The other quantities are unchecked. No measured shift was compared for Eu.", "limits": "There is no silicon channel, gate metal or fixed charge, and the layer was put at the interface by hand. The potentials have no explicit long-range electrostatics. PET-MAD's energies favour large dipoles more than r²SCAN's do, so it probably exaggerates differences between layers. The slab's free faces can set its gap. The melt's height is fixed by an assumed volume for each oxide, which the added thickness mostly repeats.", "note": "This is one small glass. Its step scatters from glass to glass by 0.6 to 1.2 V, depending on the layer, so only the mean of many is a prediction. A state's shares are of its weight inside VASP's PAW spheres, and another division would give other shares.", "zero_of_the_shifts": "The blank only adds HfO₂ to HfO₂, which should shift nothing, yet its vacuum step lies 0.26 ± 0.05 V from that of the stack with no layer, for an unknown cause. So the zero of these shifts is unsure by about that much, and those from the blank were mostly more negative than the measured ones.", "threshold_shift_of_all_cells_V": {"mean": -0.406, "standard_error": 0.071, "cells": 128, "mean_from_the_stack_with_no_layer": -0.141}, "r2SCAN": {"vacuum_step_hafnia_less_silica_eV": -1.807, "slab_gap_eV": 3.682, "highest_filled_state_shares": {"O": 0.89, "Si": 0.0, "Hf": 0.07, "Eu": 0.03}, "lowest_empty_state_shares": {"O": 0.13, "Si": 0.0, "Hf": 0.87, "Eu": 0.01}, "threshold_shift_V": 0.181, "largest_force_left_eV_per_angstrom": 0.103, "dopants": {"Eu": {"effective_coordination_number": 5.79, "oxygen_bond_angstrom": 2.328, "share_of_its_oxygens_on_Si": 0.46, "share_of_its_oxygens_on_Hf": 0.63}}, "Si_O_Si_bridges": 40, "oxygens_on_one_Si": 16, "O_O_bonds": 0}, "structure_from_the_learned_potentials": {"cell_angstrom": [10.5, 10.5, 29.0], "elements": "O Si O O O O O O O O O O O Si Si Si O O Si Si O O O O Si Si O Si Si O Si O Si O O O O Si O Si Si O O O Si O O O O O Si O O O O O O O Si O Si O Si O O Si Si Si Si O O O O Hf O O O Hf O O O Hf O O Hf O O Hf Hf O O Hf O O O O Hf O O O O Hf Hf O Hf O Hf Hf O Hf O O O Hf O O Hf O O Hf O O O Hf Hf O Hf O O O O Hf Hf O O Hf O O O O O Hf O O Eu O Eu O O O O Eu O Eu O Eu O Eu O O Eu O Eu O", "tags": "10011000111011110011001000001110011011000111110101101001111000011100110012112122211122112221111112212122222121121222112122112111221221122111222111111111111111111111", "positions_angstrom": [[8.438, 7.884, 12.066], [8.002, 7.991, 5.977], [7.133, 3.147, 7.348], [7.802, 6.599, 9.444], [2.342, 5.624, 10.886], [8.863, 3.274, 5.44], [6.727, 7.056, 5.59], [1.797, 2.548, 8.427], [5.714, 8.988, 12.869], [1.243, 4.028, 17.931], [3.578, 3.037, 17.439], [3.029, 1.208, 6.513], [9.888, 10.082, 12.006], [4.997, 10.221, 12.228], [10.107, 5.587, 13.94], [3.46, 10.193, 14.784], [7.755, 9.486, 5.315], [6.931, 1.698, 5.091], [4.748, 4.59, 14.11], [3.571, 1.436, 17.216], [6.109, 5.636, 7.723], [7.339, 0.576, 7.451], [0.312, 4.036, 10.02], [2.779, 5.827, 8.329], [5.842, 5.8, 6.136], [6.678, 1.872, 8.218], [9.803, 2.257, 7.896], [6.895, 0.259, 5.893], [4.42, 8.949, 9.45], [0.342, 5.028, 12.59], [1.269, 4.463, 11.316], [10.271, 7.116, 8.108], [10.006, 3.238, 6.577], [4.915, 4.692, 15.781], [5.954, 1.086, 12.157], [5.298, 10.439, 5.895], [4.962, 5.858, 9.994], [7.191, 1.129, 11.106], [10.113, 4.796, 7.023], [2.876, 5.554, 6.729], [8.895, 7.682, 8.766], [6.995, 2.017, 9.784], [8.493, 5.502, 14.007], [4.508, 10.006, 10.688], [8.832, 9.13, 11.222], [0.129, 1.67, 13.249], [8.03, 8.326, 7.562], [5.08, 6.111, 13.723], [1.516, 6.285, 6.144], [7.592, 10.123, 10.764], [9.974, 1.186, 11.878], [4.183, 9.732, 8.06], [8.407, 1.815, 11.991], [0.881, 2.665, 5.928], [4.234, 6.1, 6.005], [9.481, 8.728, 9.806], [2.055, 3.15, 11.763], [3.269, 7.88, 9.847], [3.344, 6.252, 9.788], [3.01, 3.944, 6.535], [10.464, 6.344, 6.684], [6.355, 4.455, 5.321], [4.367, 0.51, 7.098], [10.469, 7.142, 14.33], [0.017, 1.51, 10.373], [6.19, 6.528, 9.087], [2.219, 2.569, 6.847], [7.271, 3.165, 5.735], [0.344, 2.605, 9.199], [5.767, 8.1, 9.134], [9.401, 7.14, 5.678], [5.075, 1.674, 8.001], [7.371, 7.406, 20.271], [9.289, 10.072, 23.481], [7.046, 10.271, 18.997], [0.157, 4.839, 15.356], [5.788, 8.609, 22.088], [9.442, 1.185, 19.689], [2.288, 0.832, 21.901], [2.289, 3.357, 22.089], [7.539, 0.866, 23.857], [8.911, 6.02, 19.765], [3.667, 6.118, 17.767], [7.628, 4.719, 20.269], [7.538, 7.49, 22.377], [4.037, 6.117, 23.849], [3.273, 4.708, 19.893], [1.289, 7.885, 15.551], [2.289, 10.074, 23.482], [4.04, 8.925, 23.909], [9.287, 0.826, 21.898], [5.791, 1.273, 19.675], [9.323, 4.913, 18.12], [7.046, 7.745, 15.479], [6.196, 1.847, 15.831], [3.832, 1.968, 20.254], [10.232, 0.581, 15.831], [4.039, 0.866, 23.852], [2.289, 8.607, 22.09], [0.767, 2.264, 15.696], [5.789, 6.083, 21.896], [2.355, 3.12, 19.312], [4.038, 2.242, 22.382], [9.288, 3.352, 22.093], [5.789, 4.826, 23.478], [7.536, 3.676, 23.908], [4.037, 7.493, 22.379], [6.176, 3.574, 16.907], [7.538, 8.924, 23.904], [2.589, 6.599, 19.321], [7.661, 1.916, 20.297], [0.54, 3.673, 23.908], [2.258, 8.668, 19.09], [5.79, 10.075, 23.481], [9.29, 8.604, 22.09], [0.536, 6.114, 23.858], [0.158, 8.392, 18.544], [4.309, 7.271, 20.2], [9.292, 6.076, 21.897], [2.532, 10.408, 19.955], [2.283, 6.081, 21.899], [4.039, 3.676, 23.907], [0.577, 2.283, 20.192], [10.049, 3.538, 16.897], [0.538, 7.487, 22.383], [4.457, 10.006, 20.09], [5.896, 8.631, 19.589], [0.115, 9.336, 16.701], [0.539, 8.923, 23.909], [7.538, 6.117, 23.849], [2.862, 6.827, 15.269], [2.288, 4.825, 23.481], [7.537, 2.239, 22.383], [0.448, 6.974, 20.081], [4.904, 0.733, 17.771], [0.539, 2.238, 22.382], [5.788, 3.359, 22.087], [9.598, 1.558, 17.646], [5.637, 8.377, 17.734], [0.144, 10.087, 19.702], [5.791, 0.833, 21.9], [9.289, 4.824, 23.481], [0.536, 0.864, 23.853], [5.877, 3.11, 18.794], [4.95, 7.046, 16.134], [1.914, 9.686, 14.786], [5.658, 5.18, 19.765], [8.922, 7.51, 18.204], [1.168, 6.993, 17.396], [3.31, 1.119, 15.631], [5.813, 3.556, 13.534], [6.921, 7.221, 13.34], [3.744, 0.261, 13.244], [6.496, 10.101, 16.478], [8.417, 0.506, 15.209], [2.546, 4.848, 16.274], [3.181, 4.084, 14.182], [2.187, 2.249, 13.628], [6.541, 5.554, 17.573], [8.091, 3.697, 16.074], [7.489, 2.441, 14.188], [4.594, 9.32, 15.457], [8.298, 6.221, 16.464], [2.332, 1.011, 18.244]]}, "structure_after_r2SCAN": {"cell_angstrom": [10.5, 10.5, 29.0], "elements": "O Si O O O O O O O O O O O Si Si Si O O Si Si O O O O Si Si O Si Si O Si O Si O O O O Si O Si Si O O O Si O O O O O Si O O O O O O O Si O Si O Si O O Si Si Si Si O O O O Hf O O O Hf O O O Hf O O Hf O O Hf Hf O O Hf O O O O Hf O O O O Hf Hf O Hf O Hf Hf O Hf O O O Hf O O Hf O O Hf O O O Hf Hf O Hf O O O O Hf Hf O O Hf O O O O O Hf O O Eu O Eu O O O O Eu O Eu O Eu O Eu O O Eu O Eu O", "tags": "10011000111011110011001000001110011011000111110101101001111000011100110012112122211122112221111112212122222121121222112122112111221221122111222111111111111111111111", "positions_angstrom": [[8.753, 7.834, 12.026], [8.002, 7.991, 5.977], [7.133, 3.147, 7.348], [7.809, 6.61, 9.464], [2.382, 5.619, 10.869], [8.863, 3.274, 5.44], [6.727, 7.056, 5.59], [1.797, 2.548, 8.427], [5.884, 8.935, 12.83], [1.556, 3.885, 17.938], [3.924, 2.941, 17.479], [3.029, 1.208, 6.513], [10.065, 10.096, 11.974], [5.125, 10.158, 12.207], [10.337, 5.509, 13.961], [3.666, 10.143, 14.816], [7.755, 9.486, 5.315], [6.931, 1.698, 5.091], [5.074, 4.457, 14.052], [3.912, 1.344, 17.222], [6.109, 5.636, 7.723], [7.339, 0.576, 7.451], [0.316, 4.031, 10.022], [2.779, 5.827, 8.329], [5.842, 5.8, 6.136], [6.678, 1.872, 8.218], [9.803, 2.257, 7.896], [6.895, 0.259, 5.893], [4.436, 8.942, 9.436], [0.518, 4.964, 12.598], [1.351, 4.424, 11.266], [10.271, 7.116, 8.108], [10.006, 3.238, 6.577], [5.193, 4.517, 15.728], [6.024, 1.041, 12.12], [5.298, 10.439, 5.895], [4.978, 5.855, 9.993], [7.273, 1.088, 11.095], [10.113, 4.796, 7.023], [2.876, 5.554, 6.729], [8.895, 7.682, 8.766], [7.035, 1.964, 9.774], [8.727, 5.384, 14.029], [4.565, 9.961, 10.694], [9.015, 9.131, 11.199], [0.198, 1.782, 13.182], [8.03, 8.326, 7.562], [5.354, 6.006, 13.726], [1.516, 6.285, 6.144], [7.708, 10.074, 10.825], [10.084, 1.2, 11.828], [4.183, 9.732, 8.06], [8.51, 1.788, 11.92], [0.881, 2.665, 5.928], [4.234, 6.1, 6.005], [9.538, 8.772, 9.73], [2.168, 3.101, 11.627], [3.287, 7.877, 9.837], [3.369, 6.252, 9.775], [3.01, 3.944, 6.535], [10.464, 6.344, 6.684], [6.355, 4.455, 5.321], [4.367, 0.51, 7.098], [10.674, 7.065, 14.386], [0.1, 1.482, 10.32], [6.201, 6.523, 9.087], [2.219, 2.569, 6.847], [7.271, 3.165, 5.735], [0.352, 2.608, 9.18], [5.778, 8.093, 9.105], [9.401, 7.14, 5.678], [5.075, 1.674, 8.001], [7.696, 7.292, 20.26], [9.64, 9.957, 23.447], [7.364, 10.15, 18.981], [0.407, 4.752, 15.358], [6.139, 8.493, 22.054], [9.798, 1.075, 19.696], [2.639, 0.716, 21.867], [2.64, 3.242, 22.056], [7.89, 0.75, 23.823], [9.262, 5.923, 19.763], [3.941, 5.994, 17.74], [7.994, 4.612, 20.256], [7.888, 7.375, 22.344], [4.388, 6.001, 23.815], [3.562, 4.614, 19.875], [1.525, 7.81, 15.57], [2.64, 9.958, 23.449], [4.391, 8.809, 23.875], [9.638, 0.711, 21.864], [6.137, 1.163, 19.648], [9.688, 4.837, 18.132], [7.356, 7.774, 15.45], [6.564, 1.769, 15.785], [4.203, 1.89, 20.235], [10.614, 0.486, 15.896], [4.39, 0.751, 23.819], [2.64, 8.492, 22.056], [1.073, 2.206, 15.65], [6.14, 5.968, 21.862], [2.693, 3.015, 19.303], [4.389, 2.126, 22.348], [9.639, 3.236, 22.059], [6.14, 4.71, 23.444], [7.886, 3.561, 23.874], [4.388, 7.377, 22.346], [6.488, 3.457, 16.865], [7.888, 8.809, 23.87], [2.914, 6.495, 19.306], [8.012, 1.786, 20.279], [0.891, 3.558, 23.874], [2.587, 8.559, 19.065], [6.14, 9.96, 23.447], [9.641, 8.488, 22.056], [0.887, 5.999, 23.824], [0.496, 8.296, 18.564], [4.623, 7.175, 20.187], [9.643, 5.96, 21.863], [2.864, 10.282, 19.937], [2.634, 5.965, 21.865], [4.39, 3.56, 23.873], [0.923, 2.172, 20.19], [10.357, 3.44, 16.916], [0.889, 7.371, 22.349], [4.783, 9.905, 20.064], [6.227, 8.531, 19.583], [0.385, 9.23, 16.766], [0.89, 8.808, 23.875], [7.889, 6.002, 23.815], [3.08, 6.774, 15.232], [2.639, 4.709, 23.447], [7.888, 2.124, 22.349], [0.801, 6.865, 20.087], [5.249, 0.639, 17.756], [0.89, 2.123, 22.348], [6.139, 3.243, 22.053], [9.979, 1.475, 17.672], [5.956, 8.244, 17.749], [0.504, 9.988, 19.716], [6.142, 0.717, 21.867], [9.64, 4.708, 23.447], [0.887, 0.748, 23.819], [6.267, 2.96, 18.74], [5.215, 6.94, 16.1], [2.087, 9.703, 14.892], [5.985, 5.062, 19.718], [9.256, 7.429, 18.256], [1.456, 6.908, 17.382], [3.628, 1.078, 15.637], [6.192, 3.488, 13.472], [7.178, 7.186, 13.296], [3.877, 0.144, 13.244], [6.852, 9.976, 16.434], [8.838, 0.418, 15.225], [2.818, 4.705, 16.202], [3.5, 3.967, 14.051], [2.381, 2.166, 13.51], [6.829, 5.441, 17.514], [8.428, 3.618, 16.139], [7.967, 2.456, 14.175], [4.784, 9.235, 15.469], [8.631, 6.166, 16.453], [2.678, 0.889, 18.241]]}, "run_times": ["melt and quench of 2 cells with the learned potential PET-MAD, 64 runs (164 atoms): 2,331 to 5,099 s each on 4 vCPUs (AMD EPYC, Intel Xeon).", "r²SCAN relaxation in VASP, 128 runs (164 atoms): 930 to 4,250 s each on 16 vCPUs (AMD EPYC, Intel Xeon).", "HSE06 single point in VASP, 4 runs (164 atoms): 1,273 to 1,551 s each on 16 vCPUs (AMD EPYC)."]}